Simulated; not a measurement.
{"formula": "SrZrTiIr2", "space_group": "I-4m2", "property": "Bader charges", "method": {"name": "r²SCAN, with Bader's analysis of the density", "program": "our DFT code", "known_error": "In our tests on over 100 crystals, our DFT code's and VASP's mean charges of an element differed by 0.01 e in the median, and by about 0.3 e at most, in perchlorates, where our DFT code's match a calculation with all the electrons."}, "notes": ["A Bader charge is not an oxidation state: in a salt it's usually smaller, and in an alloy it also counts how the atoms share the space.", "Our own script averages the atoms' charges, and gives any maximum of the density on a bond between two like atoms of a non-metal or metalloid to those atoms.", "Electrons between the atoms, as in an electride, count as an atom's unless the density has a maximum there.", "The values leave out spin–orbit coupling."], "values": {"mean_charges_e": {"Sr": 1.35, "Zr": 1.48, "Ti": 1.33, "Ir": -2.08}, "mean_basin_volumes_Å3": {"Sr": 18.4, "Zr": 15.2, "Ti": 11.9, "Ir": 31.4}}, "structure": {"cell": {"a": 4.421, "c": 11.096}, "sites": [["Sr", "2a", 0, 0, 0], ["Zr", "2c", 0, 0.5, 0.25], ["Ti", "2d", 0, 0.5, 0.75], ["Ir", "4e", 0, 0, 0.3802]], "relaxed_in": "r²SCAN", "starting_structure": "a calculated one from the Alexandria database"}, "ground_state": {"method": "r²SCAN", "program": "our DFT code", "energy_above_hull_meV_per_atom": 87, "magnetic_order": "none"}, "run_times": {"this_property": ["Our DFT code, r²SCAN single point with Bader charges (5 atoms, 864 k-points): 33 s on 4 vCPUs (Intel Xeon)."]}}